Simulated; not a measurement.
{"formula": "Th7Rh3", "space_group": "P6_3mc", "property": "relaxed structure and ground state", "method": {"name": "OFR2", "program": "VASP 6.6.1", "in_general": "The crystal is relaxed with density functional theory in VASP, a plane-wave PAW code, using OFR2, a meta-GGA functional that takes the density's Laplacian in place of the orbitals' kinetic energy, with spin. DFT starts from a learned potential's guess (PET-MAD or PET-OMat) where that lies near the starting structure, and from the starting structure too where the guess goes far. A few collinear magnetic orders are tried wherever a moment survives, and the relaxation keeps the starting symmetry unless such an order lowers it. All this is at 0 K, for perfectly ordered crystals, without zero-point energy, spin–orbit coupling, a Hubbard U or long-range dispersion forces. VASP gives the energies, forces and stresses, and our own optimiser moves the atoms and the cell, with the stress corrected for the finite cutoff. In our tests 14 of 17 magnets with up to four atoms gave a result, for 4 to 38 core-hours each, and most larger ones hadn't after three hours on 16 CPUs. Its stress missed its energy's slope by enough to move the volumes of elemental H, Mn and Fe by 4 to 5%, and its forces on Zr were noisy by up to 0.08 eV/Å. Two elements that it doesn't take here converged in it to energies that seem too low by over 0.1 eV per atom, and a compound could do the same.", "caveats": ["In our tests this functional took one or more elements, which it isn't run on, to energies that seem too low by over 0.1 eV per atom. A compound could do the same."]}, "notes": ["Thorium has no stable isotope, so this crystal is radioactive."], "values": {"volume_Å3_per_atom": 26.52, "density_g_per_cm3": 12.1, "formation_energy_eV_per_atom": -0.558, "band_gap_eV": 0.0, "magnetic_order": "none"}, "structure": {"cell": {"a": 9.913, "c": 6.232}, "sites": [["Th", "2b", "1/3", "2/3", 0], ["Th", "6c", 0.1282, 0.8718, 0.18], ["Th", "6c", 0.4577, 0.5423, 0.4711], ["Rh", "6c", 0.1856, 0.8144, 0.7292]], "relaxed_in": "OFR2", "starting_structure": "a measured one from the Crystallography Open Database", "before_relaxation": {"space_group": "P6_3mc", "cell": {"a": 10.028, "c": 6.293}, "sites": [["Th", "2b", "1/3", "2/3", 0], ["Th", "6c", 0.126, 0.874, 0.19], ["Th", "6c", 0.456, 0.544, 0.47], ["Rh", "6c", 0.185, 0.815, 0.75]]}}, "measured": ["Measured at an unlisted temperature: a = 10.028 Å and c = 6.293 Å (Ferro and Rambaldi, Acta Crystallographica 14, 1094, 1961; COD 2310902). The relaxed volume is 3.2% smaller. In the measured cell, the relaxed fractional coordinates put every atom within 0.08 Å of its measured place."], "notes_on_the_results": {"notes": ["Relaxed Th₇Rh₃: space group P6_3mc, 20 atoms in the primitive cell, 26.52 Å³ per atom, 12.10 g/cm³", "Neighbours: Th1 has 3 Rh at 3.05 Å and 12 Th at 3.59 to 3.93 Å. Th2 has 4 Rh (2 at 2.84, 1 at 2.98 and 1 at 3.56 Å) and 11 Th at 3.57 to 3.81 Å. Th3 has 4 Rh (2 at 2.86 and 2 at 3.53 Å, the nearest two 100° apart) and 11 Th at 3.44 to 3.93 Å. Rh has 9 Th (6 at 2.84 to 3.05 and 3 at 3.53 to 3.56 Å).", "Formation energy: −0.558 eV per atom, from fcc Th (space group Fm-3m) and fcc Rh (space group Fm-3m).", "Magnetism: no moments. No lower state came from starting with parallel spins.", "Band gap (OFR2): none, so it is a metal. The density of states at the Fermi level, averaged over about 0.1 eV, is 1.13 per eV per atom."]}, "run_times": {"this_calculation": ["VASP, OFR2 single point, 2 runs (20 atoms, light settings): 17 min (80 k-points) and 3.9 h (12 k-points, spin-polarised) on 4 vCPUs.", "VASP, OFR2 single point, 2 runs (20 atoms): 27 min (112 k-points) and 67 min (80 k-points, spin-polarised, light settings) on 16 vCPUs (AMD EPYC).", "The learned potential PET-OMat, finite-difference Hessian to precondition DFT's relaxation (20 atoms): 13 s on 4 vCPUs (AMD EPYC).", "VASP, OFR2 relaxation (20 atoms, 45 k-points, 4 steps): 31 min on 16 vCPUs (AMD EPYC).", "VASP, OFR2 single point with band energies (20 atoms, 112 k-points, bands at 52 k-points): 34 min on 16 vCPUs (Intel Xeon).", "Together these used 59 vCPU-hours."]}}